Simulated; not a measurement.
{"material": "amorphous Ge₄₀Te₆₀", "family": "selector and phase-change alloys", "design": {"base": "Ge", "second": "Te", "second_percent": 60, "third": null, "third_percent": 0, "fourth": null, "fourth_percent": 0}, "nominal_atomic_percent": {"Ge": 40.0, "Te": 60.0}, "method": "One cell of this glass, which learned potentials quenched from the melt and DFT then relaxed. One cell's values scatter about the glass's. The melts were cooled under a load, which was chosen to bring six trial glasses near their measured densities. So fast a quench leaves more disorder than a real glass has, and the composition may really crystallise or unmix. VASP then calculated the cells in r²SCAN+rVV10 at one k-point, without spin. A cell counts as relaxed if no force is over 0.15 eV/Å. A learned potential proposes how the ions follow a strain or a field, and directions in which it slides are pinned. That can leave one cell's modulus a fifth too high. The moduli are Voigt's averages, an upper bound. Neighbours are counted within 0.4 Å of the sum of their covalent radii but not across four-membered rings, and their means are over the atoms. The mean bond length averages each kind of bond's median. The formation energy is from the elements' crystals and molecules, whose runs had their own cutoff and k-meshes, with no correction. The electrons' responses are plain r²SCAN's. The spectrum is of independent electrons on a finer mesh, with the empty bands raised by HSE06's shift. Tauc's line is fitted where α is 100,000 to 400,000 per cm. The index is at 1550 nm, from that spectrum alone. The index leaves out the defects' absorption, below the Tauc gap or under 0.25 eV in r²SCAN. A nearly gapless cell's index can be a fifth from the others'.", "check_against_measurements": {"summary": "Against measurements on chalcogenide films and glasses, this method's mean error, and its root-mean-square error in a change, were: density 3% low and 4% (32 cases, and 1 with no value); Young's modulus 14% low and 20% (32 cases); index 7% high and 11% (18 cases); dielectric constant κ 4% high and 24% (8 cases, and 2 with no value); Tauc gap 22% low and 29% (27 cases). Over amorphous materials of all sorts, they were 1% high and 2% for 50 bond lengths, and 1% high and 13% for 53 coordination numbers. Between like materials the Tauc gap did no better than predicting no change. There were too few cases to judge dielectric constant κ. No formation energy or thermal conductivity was compared.", "properties": {"density": {"bar": "met", "least_change_taken_as_resolved": "10%"}, "Young's modulus": {"bar": "missed, with an error in a change of 20%, against a bar of 13% and 44% for predicting no change", "least_change_taken_as_resolved": "22%"}, "refractive index": {"bar": "missed, with an error in a change of 11%, against a bar of 3.5% and 22% for predicting no change", "least_change_taken_as_resolved": "13%"}, "mean bond length": {"bar": "missed, with an error in a change of 2.7% among films, against a bar of 2% and 22% for predicting no change", "least_change_taken_as_resolved": "4%"}, "mean coordination number": {"bar": "missed, with an error in a change of 13% (15% among films), against a bar of 10% and 69% for predicting no change", "least_change_taken_as_resolved": "17%"}}, "failed": {"Tauc gap, between like materials": "an error in a change of 29%, against a bar of 9% and 24% for predicting no change"}}, "atoms_in_the_cell": {"Ge": 40, "Te": 60}, "density_g_per_cm3": 5.482, "youngs_modulus_gpa": 22.165, "mean_coordination": 2.86, "mean_bond_length_angstrom": 2.736, "formation_energy_ev_per_atom": 0.063, "refractive_index": 4.69, "bulk_modulus_gpa": 18.503, "shear_modulus_gpa": 8.523, "electronic_dielectric_constant": 19.005, "hse06_gap_between_levels_at_gamma_ev": 0.574, "failures": [], "structure_from_the_learned_potential": {"cubic_cell_side_angstrom": 14.544, "positions_angstrom": {"Ge": [[9.642, 8.497, 2.019], [2.63, 8.352, 7.378], [7.122, 5.789, 11.604], [13.991, 0.849, 9.152], [13.681, 4.672, 5.358], [3.639, 7.099, 13.113], [10.336, 10.42, 12.795], [12.056, 11.321, 2.403], [12.02, 9.922, 9.145], [3.519, 11.693, 5.113], [0.916, 5.924, 8.831], [4.996, 0.045, 10.522], [3.844, 2.152, 1.614], [7.852, 4.509, 13.582], [14.348, 12.565, 6.621], [5.711, 1.231, 12.659], [1.594, 8.096, 3.649], [5.991, 5.342, 7.522], [9.944, 5.426, 6.126], [5.191, 1.159, 3.613], [3.025, 0.416, 6.797], [0.902, 2.593, 14.057], [13.371, 5.062, 7.831], [8.279, 3.163, 9.784], [2.657, 1.903, 10.921], [8.545, 10.804, 4.53], [4.286, 10.153, 0.339], [8.466, 12.742, 10.581], [12.93, 5.931, 1.614], [6.48, 13.828, 6.464], [8.403, 7.13, 5.047], [10.83, 13.764, 7.33], [0.133, 8.639, 13.767], [6.628, 11.752, 13.78], [14.223, 4.842, 12.697], [12.768, 12.056, 10.136], [10.2, 14.39, 3.192], [4.639, 8.367, 4.63], [6.671, 6.879, 1.915], [10.741, 7.578, 12.894]], "Te": [[11.704, 1.349, 13.595], [13.106, 0.487, 6.554], [11.374, 3.679, 11.835], [1.84, 13.863, 4.766], [11.997, 8.449, 0.764], [0.638, 12.576, 9.262], [2.576, 5.797, 6.802], [2.608, 4.136, 2.907], [9.291, 5.991, 2.71], [3.928, 3.049, 13.322], [7.861, 8.513, 14.307], [12.857, 13.047, 0.459], [1.866, 4.697, 10.965], [9.06, 0.614, 5.446], [4.034, 7.645, 1.239], [5.746, 13.146, 3.784], [5.59, 12.026, 11.273], [11.53, 6.862, 7.695], [10.347, 5.074, 14.208], [12.773, 13.899, 3.322], [8.184, 2.112, 12.625], [9.32, 1.529, 1.367], [6.288, 4.307, 1.058], [5.799, 5.918, 4.587], [12.99, 11.269, 12.631], [10.54, 9.112, 4.487], [0.482, 0.759, 12.075], [6.039, 8.1, 12.073], [1.687, 2.153, 8.211], [0.819, 6.219, 0.32], [12.195, 3.053, 8.949], [11.082, 14.099, 10.036], [7.333, 7.543, 8.359], [8.002, 11.534, 6.932], [4.08, 12.813, 7.783], [13.161, 2.581, 1.032], [2.788, 11.435, 2.192], [5.698, 4.14, 10.159], [9.273, 6.137, 10.21], [11.37, 3.684, 4.747], [1.199, 9.824, 5.754], [9.558, 10.111, 10.212], [7.635, 2.368, 3.542], [13.203, 7.151, 11.586], [11.804, 11.306, 6.852], [9.147, 12.925, 13.229], [5.109, 9.266, 7.18], [2.578, 9.61, 12.81], [0.436, 9.98, 1.966], [6.561, 9.662, 3.236], [8.148, 3.732, 7.029], [1.753, 0.489, 1.155], [5.697, 14.18, 0.249], [9.235, 12.116, 2.29], [13.597, 6.979, 4.091], [3.096, 13.792, 13.606], [1.12, 8.422, 9.511], [4.859, 2.109, 6.068], [0.678, 2.768, 4.369], [7.324, 0.514, 9.202]]}}, "structure_relaxed_by_dft": {"cubic_cell_side_angstrom": 14.735, "positions_angstrom": {"Ge": [[9.614, 8.703, 1.924], [2.693, 8.295, 7.586], [7.138, 5.926, 11.667], [14.374, 0.68, 9.419], [13.803, 4.766, 5.285], [3.314, 7.271, 13.322], [10.476, 10.665, 13.039], [12.425, 11.51, 2.641], [12.294, 9.894, 9.145], [3.64, 11.893, 5.15], [0.758, 5.912, 9.053], [5.48, 0.039, 11.189], [4.087, 2.563, 1.925], [8.003, 4.821, 13.691], [14.649, 12.572, 6.606], [5.987, 1.438, 13.158], [1.561, 8.179, 3.855], [6.21, 5.499, 7.566], [9.998, 5.496, 5.972], [5.37, 1.327, 3.821], [3.255, 0.314, 7.044], [0.975, 2.355, 14.027], [13.479, 5.138, 7.783], [8.348, 3.135, 9.904], [3.132, 1.147, 11.197], [8.541, 10.914, 4.601], [4.161, 10.399, 0.399], [8.787, 12.688, 10.432], [13.037, 6.095, 1.736], [6.577, 13.933, 6.59], [8.357, 7.132, 4.932], [11.335, 13.837, 7.248], [14.673, 8.721, 14.009], [6.874, 12.126, 14.135], [13.868, 5.131, 12.882], [13.012, 12.019, 10.253], [10.458, 14.537, 3.526], [4.561, 8.586, 4.602], [6.428, 6.947, 1.796], [10.828, 7.721, 13.191]], "Te": [[12.251, 1.547, 12.804], [13.594, 0.429, 6.737], [11.542, 3.889, 11.39], [1.973, 14.09, 4.985], [12.086, 8.633, 0.876], [0.679, 12.64, 9.287], [2.503, 5.722, 7.075], [2.831, 4.406, 3.46], [9.085, 6.189, 2.496], [3.924, 3.039, 12.965], [7.758, 8.745, 14.38], [12.984, 13.273, 0.673], [1.12, 4.384, 11.137], [9.459, 0.533, 5.871], [3.828, 7.852, 1.217], [5.803, 13.447, 3.941], [5.334, 12.263, 11.85], [11.546, 6.859, 7.636], [10.613, 5.114, 14.195], [13.098, 14.22, 3.366], [8.364, 2.389, 12.809], [9.505, 1.49, 1.778], [6.104, 4.505, 0.694], [5.558, 6.022, 4.275], [13.103, 11.479, 12.828], [10.385, 9.054, 4.561], [1.028, 0.03, 12.381], [5.836, 8.14, 12.288], [2.028, 1.943, 8.784], [0.705, 6.255, 0.31], [12.403, 2.962, 8.769], [11.181, 14.059, 9.916], [7.58, 7.652, 8.459], [8.042, 11.629, 7.022], [4.302, 12.816, 7.903], [13.243, 2.529, 0.463], [2.605, 11.704, 2.232], [5.823, 4.262, 10.042], [9.314, 6.344, 10.333], [11.495, 3.883, 4.504], [1.318, 9.891, 5.992], [9.916, 10.098, 10.437], [7.87, 2.479, 3.799], [13.255, 7.555, 11.766], [11.981, 11.284, 6.819], [9.219, 13.208, 13.128], [5.163, 9.195, 7.175], [2.386, 9.853, 13.08], [0.392, 10.076, 2.267], [6.531, 9.918, 3.245], [8.301, 3.799, 7.051], [2.036, 0.851, 1.35], [6.107, 14.624, 0.521], [9.462, 12.291, 2.505], [13.711, 7.181, 4.195], [3.446, 13.995, 14.083], [1.212, 8.394, 9.776], [4.939, 2.157, 6.319], [0.322, 3.03, 3.803], [7.319, 0.574, 9.424]]}}, "run_times": ["melt and quench on a learned NEP in LAMMPS, and an anneal on PET-MAD-S 1.6, 6 runs (100 atoms): 1,169 to 1,546 s each on 4 vCPUs (AMD EPYC).", "r²SCAN+rVV10 relaxation in VASP, 6 runs (100 atoms): 440 to 2,478 s each on 16 vCPUs (AMD EPYC, Intel Xeon).", "r²SCAN response to a field in VASP, with no result, 3 runs: 59 to 77 s each on 16 vCPUs (Intel Xeon).", "r²SCAN+rVV10 elastic constants in VASP, 6 runs (100 atoms): 859 to 1,202 s each on 16 vCPUs (Intel Xeon).", "HSE06 levels in VASP, 4 runs (100 atoms): 180 to 220 s each on 16 vCPUs (AMD EPYC, Intel Xeon).", "r²SCAN optical spectrum in VASP, 4 runs (100 atoms): 360 to 454 s each on 16 vCPUs (Intel Xeon).", "r²SCAN response to a field in VASP (100 atoms): 2,493 s on 16 vCPUs (Intel Xeon).", "r²SCAN+rVV10 force constants in VASP (100 atoms): 424 s on 16 vCPUs (Intel Xeon)."]}